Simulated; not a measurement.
{"formula": "Ba2GaSn2", "space_group": "C2/m", "property": "plasma frequency and Fermi velocity", "method": {"name": "r²SCAN", "program": "The DFT code and BoltzTraP2 26.3.1", "known_error": "In our tests on 28 metals, its plasma frequencies missed the measured ones by 13% in the median and were mostly too high, most of all in the magnets Fe and FeSn, at 1.7 and 2.6 times the measured."}, "notes": ["BoltzTraP2 interpolated the bands from 3701 irreducible k-points. The sums over the Fermi surface are at 300 K, without spin–orbit coupling. The plasma frequency is Drude's, unscreened. All electrons are taken to have one mean free path λ, which isn't calculated. Correlations that make electrons heavier are left out."], "structure": {"cell": {"a": 12.956, "b": 4.971, "c": 11.916, "beta": 117.79}, "sites": [["Ba", "4i", 0.0001, 0, 0.1603], ["Ba", "4i", 0.1824, 0, 0.6106], ["Ga", "4i", 0.3045, 0, 0.156], ["Sn", "4i", 0.3221, 0, 0.9298], ["Sn", "4i", 0.4784, 0, 0.6153]], "relaxed_in": "r²SCAN", "starting_structure": "a calculated one from the Alexandria database"}, "values": {"plasma_frequency_eV": 1.53, "rms_fermi_velocity_1e5_m_per_s": 3.03, "resistivity_times_mean_free_path_1e-16_ohm_m2": 69.4, "lowest_plasma_frequency_eV": 1.15, "highest_plasma_frequency_eV": 1.94, "resistivity_times_mean_free_path_along_best_axis_1e-16_ohm_m2": 48.2, "resistivity_times_mean_free_path_along_worst_axis_1e-16_ohm_m2": 105}, "ground_state": {"method": "r²SCAN", "program": "dft", "energy_above_hull_meV_per_atom": 57, "magnetic_order": "none"}, "notes_on_the_results": {"notes": ["The plasma frequency is 1.94 eV along b, 1.40 normal to the ab plane and 1.15 along a, with a root mean square of 1.53. On their own k-mesh, these sums have 0.33 states per eV and atom at the Fermi level.", "The resistivity times λ is 48.2 × 10⁻¹⁶ Ω m² along b, 77.0 at 2° from the normal to the ab plane and 105 at 2° from a, with a harmonic mean of 69.4."]}, "run_times": {"this_property": ["r²SCAN single point with band energies, 10 runs (10 atoms, 144 k-points): from 13 s (bands at 72 k-points) to 83 s (bands at 1,850 k-points) on 16 vCPUs (AMD EPYC), summing to 6.3 min.", "BoltzTraP2, band interpolation and Boltzmann transport, 4 runs (10 atoms, 5 bands): from 2 s (72 irreducible k-points) to 8 s (1,320 irreducible k-points) on 4 vCPUs (AMD EPYC), summing to 15 s.", "BoltzTraP2, band interpolation and Boltzmann transport (10 atoms, 5 bands, 3,701 irreducible k-points): 32 s on 32 vCPUs (AMD EPYC).", "Together these used 2.0 vCPU-hours."]}}